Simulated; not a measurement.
{"formula": "C7H3FIN", "space_group": "P-1", "property": "relaxed structure and formation energy", "method": {"name": "r²SCAN+rVV10", "program": "dft", "known_error": "On molecular and organic crystals with hydrogen in our tests, none with a Hubbard U, it put 14 formation energies 0.1 eV per atom below their measured enthalpies, and made volumes 5% too small, on average. Its competing phases and elements may have used any of our builds. Put on one zero, their energies agreed within 0.13 meV per atom in nine of ten, but about one magnetic run in fifty ended in another state."}, "notes": ["The values with spin–orbit coupling rest on a further run, with no atom moved. All the others leave it out.", "The hull is built from a list of measured and predicted phases of these elements, in the same method. Most of those were relaxed by a learned potential and then loosely by DFT, which in a few left the potential's cell as it was.", "The formation energy leaves out zero-point energy, which matters with so much hydrogen.", "The cohesive energy is relative to free atoms, and not to free molecules.", "An organic compound can lie far above the hull and still keep, since its bonds change only over high barriers.", "The groups are judged by their atoms' distances, and leave out bonds to metals.", "A label such as C1 counts that element's sites, in the structure's order.", "The formation energy is relative to graphite, H₂ molecules, N₂ molecules, solid I₂ and F₂ molecules.", "Our list of phases has no other structure of this formula, so none was compared.", "In a crystal of molecules, the gap in r²SCAN+rVV10 was typically 35 to 45% narrower than by G₀W₀ in our tests."], "values": {"formation_energy_eV_per_atom": 0.0, "energy_above_hull_meV_per_atom": 396, "cohesive_energy_eV_per_atom": 5.24, "band_gap_eV": 3.24, "gap_is_direct": false, "least_direct_gap_eV": 3.26, "density_g_per_cm3": 2.24, "volume_Å3_per_atom": 14.09, "magnetic_order": "none", "formation_energy_with_spin_orbit_eV_per_atom": 0.002, "band_gap_with_spin_orbit_eV": 3.16, "least_direct_gap_with_spin_orbit_eV": 3.18, "covalent_groups_of_non_metals_per_formula_unit": {"C7H3FIN": 1}, "dimensions_of_bonding": 0, "is_polar": false, "nearest_neighbours_Å": {"C–H": 1.08, "C–N": 1.16, "C–F": 1.34, "C–C": 1.38, "C–I": 2.09}, "neighbours": {"C1 and C13": "3 C at 1.40 to 1.41 Å", "C2 and C9": "2 C at 1.39 to 1.41 Å (120° apart) and 1 I at 2.09 Å", "C3, C5, C7, C8, C10 and C11": "1 H at 1.08 Å and 2 C at 1.38 to 1.39 Å (C–C–C 118 to 121°)", "C4 and C14": "1 N at 1.16 Å and 1 C at 1.41 Å (N–C–C 177 to 178°)", "C6 and C12": "1 F at 1.34 Å and 2 C at 1.38 to 1.40 Å", "H1, H2, H3, H4, H5 and H6": "1 C at 1.08 Å", "N1 and N2": "1 C at 1.16 Å", "I1 and I2": "1 C at 2.09 Å", "F1 and F2": "1 C at 1.34 Å"}, "lowest_mixture_of_other_formulas": [{"formula": "C", "share_of_atoms": 0.538}, {"formula": "NH4HF2", "space_group": "Pmna", "share_of_atoms": 0.308, "formation_energy_eV_per_atom": -1.183, "structure_is_from": "the Materials Project"}, {"formula": "NH4I3", "space_group": "Pnma", "share_of_atoms": 0.077, "formation_energy_eV_per_atom": -0.387, "structure_is_from": "the Materials Project"}, {"formula": "I2", "share_of_atoms": 0.048}, {"formula": "N2", "space_group": "P4_2/mnm", "share_of_atoms": 0.029, "formation_energy_eV_per_atom": -0.047, "structure_is_from": "the Materials Project"}], "energy_above_that_mixture_meV_per_atom": 396}, "structure": {"cell": {"a": 7.885, "b": 7.758, "c": 13.569, "alpha": 83.22, "beta": 82.58, "gamma": 63.15}, "sites": [["C", "2i", 0.031, 0.2684, 0.4681], ["C", "2i", 0.0497, 0.3605, 0.3747], ["C", "2i", 0.1098, 0.1702, 0.9411], ["C", "2i", 0.1298, 0.7635, 0.4969], ["C", "2i", 0.1228, 0.1225, 0.0429], ["C", "2i", 0.1795, 0.206, 0.53], ["C", "2i", 0.2109, 0.3891, 0.3463], ["C", "2i", 0.2412, 0.0487, 0.8714], ["C", "2i", 0.27, 0.951, 0.0762], ["C", "2i", 0.3407, 0.2328, 0.5031], ["C", "2i", 0.3549, 0.3251, 0.4104], ["C", "2i", 0.3868, 0.8791, 0.906], ["C", "2i", 0.4068, 0.826, 0.0077], ["C", "2i", 0.4382, 0.3498, 0.9633], ["H", "2i", -0.0059, 0.3053, 0.9165], ["H", "2i", 0.0164, 0.2189, 0.0951], ["H", "2i", 0.2247, 0.4606, 0.2744], ["H", "2i", 0.2324, 0.0833, 0.7921], ["H", "2i", 0.452, 0.1838, 0.5532], ["H", "2i", 0.4805, 0.3485, 0.3881], ["N", "2i", 0.2581, 0.7924, 0.464], ["N", "2i", 0.3101, 0.4944, 0.9419], ["I", "2i", 0.1616, 0.5494, 0.7238], ["I", "2i", 0.2833, 0.8755, 0.2293], ["F", "2i", 0.161, 0.1178, 0.6188], ["F", "2i", 0.4841, 0.2411, 0.1589]], "relaxed_in": "r²SCAN+rVV10", "before_relaxation": {"source": "a measured one from the Crystallography Open Database", "space_group": "P-1", "cell": {"a": 8.027, "b": 8.043, "c": 13.849, "alpha": 82.23, "beta": 82.36, "gamma": 62.24}, "sites": [["C", "2i", 0.0373, 0.2673, 0.47], ["C", "2i", 0.056, 0.3537, 0.377], ["C", "2i", 0.1121, 0.1685, 0.9412], ["C", "2i", 0.1227, 0.7652, 0.4949], ["C", "2i", 0.1256, 0.1183, 0.0416], ["C", "2i", 0.1832, 0.2092, 0.531], ["C", "2i", 0.2151, 0.3806, 0.3486], ["C", "2i", 0.2437, 0.0514, 0.8725], ["C", "2i", 0.2711, 0.9468, 0.0758], ["C", "2i", 0.3414, 0.2351, 0.5044], ["C", "2i", 0.3556, 0.3217, 0.4127], ["C", "2i", 0.3869, 0.8829, 0.9077], ["C", "2i", 0.4063, 0.8269, 0.0068], ["C", "2i", 0.4378, 0.3517, 0.9629], ["H", "2i", 0.0116, 0.2846, 0.9192], ["H", "2i", 0.0354, 0.2009, 0.0868], ["H", "2i", 0.228, 0.439, 0.2856], ["H", "2i", 0.2351, 0.0862, 0.8044], ["H", "2i", 0.4378, 0.1946, 0.5478], ["H", "2i", 0.4634, 0.3414, 0.393], ["N", "2i", 0.2498, 0.7919, 0.4631], ["N", "2i", 0.3139, 0.4922, 0.9413], ["I", "2i", 0.1537, 0.5602, 0.7212], ["I", "2i", 0.2843, 0.8692, 0.2256], ["F", "2i", 0.1647, 0.1249, 0.6206], ["F", "2i", 0.4826, 0.2349, 0.1569]]}}, "measured": ["Measured at 174 K: a = 8.027 Å, b = 8.043 Å, c = 13.849 Å, α = 82.23°, β = 82.36° and γ = 62.24° (Britton, Acta Crystallographica E, 2001; COD 2200516). The relaxed volume is 6.2% smaller. In the measured cell, the relaxed fractional coordinates put every atom but H within 0.09 Å of its measured place, and every H within 0.22 Å. A measured place of H is often rough, above all where it was found with X-rays, which hardly see H and put it too near the atom that it is bonded to."], "notes_on_the_results": {"notes": ["DFT reaches this structure both by itself and after a learned potential has taken the relaxation's first steps. No distortion of lower symmetry was looked for, except any that an order of spins or orbitals brings, so the crystal may be unstable against one.", "Its volume ends 6% smaller than in the measured structure from which it began. The calculation leaves out thermal and zero-point expansion.", "The strongest bonds, judged by their lengths, form separate C₇H₃NIF groups, and the shortest contact between those is H–N at 2.36 Å. Between atoms other than H it is C–F at 3.08 Å.", "No moments survive from a start with parallel spins.", "The band gap is indirect, from Γ to a point near k = (0.09, −0.11, 0.44). At their nearest, the two edges' k-points lie 0.26 Å⁻¹ apart. The least direct gap lies at Γ. Here k is in the reciprocal axes of the conventional cell."]}, "run_times": {"relaxation_and_ground_state": ["The learned potential PET-MAD, first guess at the structure, which DFT may not use (52 atoms): 29 s on 4 vCPUs (AMD EPYC).", "r²SCAN+rVV10 single point, 3 runs (52 atoms): from 14 s (12 k-points) to 34 s (18 k-points, spin-polarised) on 16 vCPUs (Intel Xeon), summing to 81 s.", "r²SCAN+rVV10 relaxation, 5 runs (52 atoms): from 15 s (18 k-points, 2 steps) to 53 s (18 k-points, 13 steps) on 16 vCPUs (Intel Xeon), summing to 2.4 min.", "r²SCAN+rVV10 single point with band energies, 2 runs (52 atoms, 18 k-points): 34 s (bands at 45 k-points) and 37 s (bands at 94 k-points) on 16 vCPUs (Intel Xeon).", "r²SCAN+rVV10+SOC single point with band energies (52 atoms, 12 k-points, bands at 13 k-points): 45 s on 16 vCPUs (Intel Xeon).", "Together these used 93 vCPU-minutes."]}}